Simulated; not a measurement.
{"formula": "MgMn10N8", "space_group": "C2/m", "property": "Bader charges", "method": {"name": "r²SCAN, with Bader's analysis of the density", "program": "our DFT code", "known_error": "In our tests on over 100 crystals, our DFT code's and VASP's mean charges of an element differed by 0.01 e in the median, and by about 0.3 e at most, in perchlorates, where our DFT code's match a calculation with all the electrons."}, "notes": ["Sites are numbered by element in the order of the structure's list, and are given only where an element's atoms differ by 0.05 e or more.", "A Bader charge is not an oxidation state: in a salt it's usually smaller, and in an alloy it also counts how the atoms share the space.", "Our own script averages the atoms' charges, and gives any maximum of the density on a bond between two like atoms of a non-metal or metalloid to those atoms.", "Electrons between the atoms, as in an electride, count as an atom's unless the density has a maximum there.", "The remaining notes are on the crystal's structure and ground state.", "r²SCAN can give a metal moments that are too large, or that the real one lacks, and can choose the wrong order.", "r²SCAN's large moments on Mn made several metals' volumes over 5% too large in our tests."], "caution": "The crystal's structure or ground state is in some doubt; see the notes after the results.", "values": {"mean_charges_e": {"Mg": 1.69, "Mn": 1.14, "N": -1.64}, "charges_of_unlike_sites_e": {"Mn1": 1.32, "Mn2": 1.3, "Mn3": 0.89, "Mn4": 0.98, "Mn5": 1.2, "N1": -1.66, "N2": -1.69, "N3": -1.59, "N4": -1.6}, "mean_basin_volumes_Å3": {"Mg": 5.0, "Mn": 10.3, "N": 11.0}}, "structure": {"cell": {"a": 14.79, "b": 4.185, "c": 6.604, "beta": 106.37}, "sites": [["Mg", "2a", 0, 0, 0], ["Mn", "4i", 0.0931, 0, 0.4588], ["Mn", "4i", 0.182, 0, 0.9172], ["Mn", "4i", 0.2746, 0, 0.3557], ["Mn", "4i", 0.3572, 0, 0.8058], ["Mn", "4i", 0.4553, 0, 0.2775], ["N", "4i", 0.0482, 0, 0.7228], ["N", "4i", 0.1401, 0, 0.2002], ["N", "4i", 0.3203, 0, 0.0798], ["N", "4i", 0.4041, 0, 0.5477]], "relaxed_in": "r²SCAN", "starting_structure": "a calculated one from the Alexandria database"}, "ground_state": {"method": "r²SCAN", "program": "our DFT code", "energy_above_hull_meV_per_atom": 66, "magnetic_order": "antiferromagnetic"}, "notes_on_the_results": {"notes": ["The remaining notes are on the crystal's structure and ground state.", "Without a U, r²SCAN may turn an insulating nitride with moments into a metal: in our tests HSE06 opened a gap of over 0.3 eV in 12 of 40 such metals."]}, "run_times": {"this_property": ["Our DFT code, r²SCAN single point with Bader charges (38 atoms, 240 k-points, spin-polarised): 3.3 min on 16 vCPUs (AMD EPYC)."]}}